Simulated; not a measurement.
{"formula": "Sr8Rh2Pd", "space_group": "P-1", "property": "plasma frequency and Fermi velocity", "method": {"name": "r²SCAN", "program": "The DFT code and BoltzTraP2 26.3.1", "known_error": "In our tests on 28 metals, its plasma frequencies missed the measured ones by 13% in the median and were mostly too high, most of all in the magnets Fe and FeSn, at 1.7 and 2.6 times the measured."}, "notes": ["BoltzTraP2 interpolated the bands from 1951 irreducible k-points. The sums over the Fermi surface are at 300 K, without spin–orbit coupling. The plasma frequency is Drude's, unscreened. All electrons are taken to have one mean free path λ, which isn't calculated. Correlations that make electrons heavier are left out.", "These are the figures of the magnetic order that is given, and can change much with that order."], "caution": "The crystal's structure or ground state is in some doubt; see the notes after the results.", "structure": {"cell": {"a": 6.675, "b": 8.069, "c": 8.497, "alpha": 78.14, "beta": 88.51, "gamma": 81.51}, "sites": [["Sr", "2i", 0.199, 0.1911, 0.7008], ["Sr", "2i", 0.2248, 0.1593, 0.2231], ["Sr", "2i", 0.2668, 0.6592, 0.0846], ["Sr", "2i", 0.3141, 0.666, 0.5823], ["Rh", "2i", 0.1398, 0.4543, 0.3982], ["Pd", "1a", 0, 0, 0]], "relaxed_in": "r²SCAN", "starting_structure": "a calculated one from the Alexandria database"}, "values": {"plasma_frequency_eV": 2.09, "rms_fermi_velocity_1e5_m_per_s": 3.52, "resistivity_times_mean_free_path_1e-16_ohm_m2": 41.9, "lowest_plasma_frequency_eV": 1.9, "highest_plasma_frequency_eV": 2.39, "resistivity_times_mean_free_path_along_best_axis_1e-16_ohm_m2": 32.9, "resistivity_times_mean_free_path_along_worst_axis_1e-16_ohm_m2": 50.7, "spin_polarisation_of_current_percent": 5}, "ground_state": {"method": "r²SCAN", "program": "dft", "energy_above_hull_meV_per_atom": 51, "magnetic_order": "ferromagnetic", "kind_of_order_is_decided_in_this_method": false}, "notes_on_the_results": {"notes": ["The plasma frequency is 2.39 eV at 23° from the normal to the bc plane, 1.95 at 15° from [01−1] and 1.90 at 14° from [111], with a root mean square of 2.09.", "The resistivity times λ is 32.9 × 10⁻¹⁶ Ω m² at 24° from the normal to the bc plane, 46.7 at 17° from the normal to the ab plane and 50.7 at 18° from [110], with a harmonic mean of 41.9.", "The mean plasma frequency is 1.52 eV for the majority spin and 1.44 eV for the minority spin, which add in squares. In these sums the two spins have 0.28 and 0.27 states per eV and atom, with root-mean-square velocities of 3.57 and 3.47 × 10⁵ m/s. With one relaxation time, the current's spin polarisation is 5%, in favour of the majority spin.", "The remaining notes are on the crystal's structure and ground state.", "The magnetic order is undecided, since a rougher run with opposed spins, which are slight within the atomic spheres, ended near or below parallel spins and wasn't followed up. DFT often gives a metal weak moments that the real one lacks, so this one's may not be real."]}, "run_times": {"this_property": ["r²SCAN single point with band energies, 9 runs (11 atoms, 216 k-points, spin-polarised): from 1.8 min (bands at 99 k-points) to 3.0 min (bands at 320 k-points) on 16 vCPUs (AMD EPYC), summing to 22 min.", "BoltzTraP2, band interpolation and Boltzmann transport, 4 runs (11 atoms, 13 bands): from 3 s (99 irreducible k-points) to 15 s (1,951 irreducible k-points) on 4 vCPUs (AMD EPYC), summing to 27 s.", "Together these used 6.0 vCPU-hours."]}}